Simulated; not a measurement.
{"property": "adsorption energy", "adsorbate": "CF2", "adsorbate_name": "difluorocarbene", "adsorbate_formula": "CF2", "surface": "bare anatase TiO₂(001)", "series": ["Adsorption of CF2 on bare TiO₂ and SrTiO₃, changing the form and face", "Adsorption of CF2 on anatase TiO₂(001), changing how the surface is ended"], "definition": "The energy of the slab with one adsorbate, less those of the relaxed clean slab and the free adsorbate, so that a negative one means binding. It has no zero-point, thermal or spin–orbit term.", "method": "Plane-wave PAW DFT, with a dipole correction and Gaussian smearing of 0.01 eV, extrapolated to none. r²SCAN+rVV10 relaxed the slabs at a cutoff of 570 eV with a shifted 2×2 mesh. rev-vdW-DF2, RPBE-D3, HSE06-D3 and ωB97M-V are self-consistent single points on those structures, at 510 eV (570 for ωB97M-V). D3 is the dftd3 library's, with zero damping for RPBE and Becke–Johnson damping for HSE06. The free adsorbate is in a box, at Γ. The DFT code's cutoffs are the middle of a smooth edge, and its single points have its search for lower electronic states. The slab's runs have no spin, and that with the adsorbate was tested for a magnetic state.", "slab": "The slab was cut from the bulk crystal, with 4 trilayers, of which the lowest 2 are held. Its back is bare and relaxed. Its cell has 72 O and 36 Ti, and one adsorbate on one side, which is 0.78 per nm².", "search": "The learned potential PET-MAD with D3 proposed poses from 80 starts and 24 further moves, and a second search proposed other sites for a product. DFT took a few steps in 12 trials, and went on to relax 3. The search was for the whole molecule, and didn't look for its reactions, whose products may lie much lower. Starts were put in contact, so a barrier may lie between the gas and a structure here.", "known_errors": "Against 25 measured energies of small molecules on bare MgO, TiO₂ and ZnO, r²SCAN+rVV10 passed our check. It missed them by 0.12 eV on average (20% of their mean), always binding too strongly, and changes between like cases by 0.08 eV (23%). The other methods' errors in the energies were 9% in rev-vdW-DF2, 17% in RPBE-D3, 24% in HSE06-D3 and 19% in ωB97M-V. None of those adsorbates had F, so this case counts as unchecked. In 76 adsorptions of molecules on silicon and, less often, its oxide and nitride, mostly weak ones, the mean differences from our values corrected to CCSD(T) were 8% (0.05 eV) for r²SCAN+rVV10, 10% for rev-vdW-DF2, 12% for ωB97M-V, 15% for RPBE-D3 and 17% for HSE06-D3. In 70 random cases, two searches that were at least as thorough as this one differed by over 0.05 eV in five (by up to 1.2 eV, or about 50%), and in a sixth only one of them found a minimum with the molecule whole. So a lower structure is missed in a few per cent or more. In 25 cases, 1.3 to 2 times the area moved the energy by 0.02 eV on average (1%), and 0.19 at most. In 27 cases on nine crystalline faces, a slab half as thick again moved it by 0.01 eV on average (1%) and 0.08 at most, but on rutile TiO₂(110) the thickness moved it by up to 0.3 eV (12%).", "notes": ["This slab is the plain cut, which leaves out any reconstruction of the real clean face. An adsorbate can open its strained Ti–O–Ti bridges.", "The energies here count from a higher, metastable form."], "adsorption_energy_eV": {"r²SCAN+rVV10": -2.94, "rev-vdW-DF2": -2.65, "RPBE-D3": -2.36, "HSE06-D3": -3.01, "ωB97M-V": -2.66}, "agreement": "The 5 functionals agree on the sign. They span 0.65 eV, or 22% of r²SCAN+rVV10's value.", "lower_product_from_another_start": {"about": "So in r²SCAN+rVV10 the whole adsorbate is at best metastable. The barrier to this wasn't calculated and may be high, and other products may lie lower.", "binding": "It is split into CF (bonded to the surface's O and Ti) and F (bonded to the surface's Ti). Within the adsorbate 1 C–F bond opened. Within the slab 1 Ti–O bond opened.", "energy_from_the_same_zero_eV": {"r²SCAN+rVV10": -3.68, "rev-vdW-DF2": -3.4, "RPBE-D3": -3.16, "HSE06-D3": -3.67, "ωB97M-V": -3.46}}, "in_r²SCAN+rVV10": {"geometry": {"about": "A bond here is a distance within 0.4 Å of the sum of two covalent radii, or 0.3 Å with H.", "binding": "Its C is bonded to 1 O and 1 Ti of the surface. Within the slab 1 Ti–O bond opened.", "bonds_to_the_surface": {"adsorbate C (which had bonds to 2 F) to surface Ti (which had bonds to 5 O)": {"ang": [2.2], "bond_index_ICOBI": [0.66]}, "adsorbate C (which had bonds to 2 F) to surface O (which had bonds to 2 Ti)": {"ang": [1.35], "bond_index_ICOBI": [1.06]}}, "height_of_its_lowest_C_over_the_outermost_O_ang": 0.87, "its_most_changed_bonds_free_and_adsorbed_ang": {"C–F": [[1.305, 1.387], [1.305, 1.387]]}, "angles_free_and_adsorbed_deg": {"at its bonded C": [[104.5], [104.3]]}, "largest_move_in_the_slab_but_for_H_ang": {"O": 0.75}, "shortest_distance_to_its_periodic_images_ang": 9.13}, "parts_of_the_energy_eV": {"straining_the_slab": 1.23, "straining_the_adsorbate": 0.26, "joining_the_two_in_those_shapes": -4.43}, "rVV10's_term_within_the_whole_eV": -0.16, "bader_charges_e": {"net_on_the_adsorbate's_atoms": 0.11, "at_its_closest_bonds_before_and_after": {"surface Ti (which had bonds to 5 O)": [2.29, 2.2], "adsorbate C (which had bonds to 2 F)": [1.37, 1.45], "surface O (which had bonds to 2 Ti)": [-1.1, -1.2]}}, "dipole_of_the_free_adsorbate_debye": 0.68, "shift_of_the_vacuum_level_on_adsorption_eV": 0.62, "vibrations": {"about": "Harmonic and unscaled. The slab is fixed but for atoms bonded to the adsorbate (unless 6.5 or more times as heavy as their partner), so some modes are partly the slab's. The zero-point change is with all of it fixed. The adsorbed list has only modes with over 12% of their kinetic energy on the adsorbate. Modes against the surface are rough, and those under 100 cm⁻¹ aren't listed.", "free_per_cm": [1214, 1086, 669], "adsorbed_per_cm": [1085, 980, 931, 802, 540, 514, 233, 185, 155, 136, 126], "change_of_zero_point_energy_on_adsorption_eV": 0.1}, "structure": {"about": "In Å, from the slab's nearest atom, with z along the outward normal.", "cell_ang": [[11.325, 0.0, 0.0], [0.0, 11.325, 0.0], [0.0, 0.0, 25.0]], "adsorbate": ["C 0.00 -1.29 0.40", "F 1.10 -1.48 1.23", "F -1.09 -1.48 1.23"], "nearest_atoms_of_the_slab": ["O 0.00 0.00 0.00", "Ti 0.00 -2.93 -1.06", "O -1.84 -2.51 -1.44", "O 1.84 -2.51 -1.44", "Ti 0.00 1.50 -1.04", "O 3.75 -0.55 -0.59", "O -3.75 -0.55 -0.58", "O 0.00 -4.61 -0.41", "Ti 3.76 -2.67 -1.08", "Ti -3.76 -2.67 -1.08", "O 0.00 -2.74 -3.04", "O 1.89 1.39 -1.46", "O -1.89 1.39 -1.46"]}}, "orbital_levels_from_the_vacuum_eV": {"about": "A thin slab's edges differ from a thick crystal's, and may be those of either face. An empty level within 1.2 eV of the vacuum is left out.", "r²SCAN+rVV10": {"clean_slab_over_the_whole_zone": {"highest_filled": -6.82, "lowest_empty": -4.43}, "free_adsorbate": {"highest_filled": -7.59, "lowest_empty": -3.33}, "clean_slab_on_the_mesh": {"highest_filled": -6.86, "lowest_empty": -4.22}, "with_the_adsorbate_on_the_mesh": {"highest_filled": -6.56, "lowest_empty": -4.86, "shares_of_those_on_the_adsorbate": [0.52, 0.0]}}, "HSE06": {"clean_slab_over_the_whole_zone": {"highest_filled": -7.5, "lowest_empty": -3.97}, "free_adsorbate": {"highest_filled": -8.5, "lowest_empty": -2.8}, "clean_slab_on_the_mesh": {"highest_filled": -7.55, "lowest_empty": -3.75}, "with_the_adsorbate_on_the_mesh": {"highest_filled": -7.24, "lowest_empty": -4.44, "shares_of_those_on_the_adsorbate": [0.51, 0.0]}}}, "runs_below": "They are those on the slab with its adsorbate, and any that ran out of memory. The references' had like inputs, and are left out with their warnings. The first steps were stopped after six on purpose, which the DFT code can call a failure.", "run_times": ["search for poses with the learned potential PET-MAD-S 1.6.0 and D3 (111 atoms): 1,017 s on 16 vCPUs (AMD EPYC).", "r²SCAN+rVV10 first steps from several poses in the DFT code, 4 runs (111 atoms): 446 to 1,480 s each on 8 vCPUs (AMD EPYC, Intel Xeon).", "r²SCAN+rVV10 relaxation, 2 runs (111 atoms): 229 to 827 s each on 8 vCPUs (AMD EPYC, Intel Xeon).", "relaxations with a learned potential, and not DFT (111 atoms): 34 s on one shared H100.", "r²SCAN+rVV10 forces at displaced structures, for vibrations, in the DFT code (111 atoms): 2,711 s on 8 vCPUs (Intel Xeon).", "r²SCAN+rVV10 single point, 3 runs (111 atoms): 235 to 487 s each on 16 vCPUs (AMD EPYC, Intel Xeon).", "rev-vdW-DF2 and RPBE single points, 2 runs (111 atoms): 83 to 119 s each on 8 vCPUs (AMD EPYC).", "run in the DFT code that needed more memory, 4 runs: 641 to 2,681 s each on 8 vCPUs (AMD EPYC, Intel Xeon).", "HSE06 single point, 2 runs (111 atoms): 1,612 to 1,781 s each on 16 vCPUs (Intel Xeon).", "ωB97M-V single point, 2 runs (111 atoms): 4,375 to 8,405 s each on 16 vCPUs (Intel Xeon)."]}